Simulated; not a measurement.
{"formula": "Cr3O5(OH)", "space_group": "Cm", "property": "band gap", "method": {"name": "HSE06, without phonons or spin–orbit coupling", "program": "dft", "known_error": "In our tests on 44 magnetic insulators of 3d metals, HSE06 missed the measured gap, mostly an edge of absorption, by 0.7 eV on average, and was usually too wide."}, "notes": ["The least direct gap is taken within one spin.", "HSE06 can hold up moments and open a false gap in a compound that is really a metal, as many with one d electron or a mixed valence are.", "Coordinates of k are in the reciprocal axes of the conventional cell.", "The remaining notes are on the crystal's structure and ground state.", "r²SCAN+U can choose the wrong magnetic order, or give one to a crystal that really has none."], "caution": "The crystal's structure or ground state is in some doubt; see the notes after the results.", "structure": {"cell": {"a": 13.813, "b": 2.937, "c": 4.558, "beta": 92.02}, "sites": [["Cr", "2a", 0, 0, 0], ["Cr", "2a", 0.3049, 0, 0.0368], ["Cr", "2a", 0.6517, 0, 0.5189], ["O", "2a", 0.0887, 0, 0.7046], ["O", "2a", 0.2158, 0, 0.3327], ["O", "2a", 0.423, 0, 0.8255], ["O", "2a", 0.5581, 0, 0.2066], ["O", "2a", 0.7508, 0, 0.8305], ["O", "2a", 0.8799, 0, 0.2525], ["H", "2a", 0.885, 0, 0.4658]], "relaxed_in": "r²SCAN+U (U = 1 eV on Cr)", "starting_structure": "a calculated one, made by putting other elements into a structure from the Materials Project or the Crystallography Open Database and relaxing it with the learned potential PET-OMat"}, "values": {"band_gap_eV": 0.29, "gap_type": "indirect", "valence_top_at": "zone-boundary point k = (0, 0, 0.5)", "conduction_bottom_at": "Γ", "least_direct_gap_eV": 0.4, "least_direct_gap_at": "zone-boundary point k = (0, 0, 0.5)", "sizes_of_the_largest_moments_within_atomic_spheres_μB": {"Cr": 2.16, "O": 0.27}}, "ground_state": {"method": "r²SCAN+U", "program": "dft", "energy_above_hull_meV_per_atom": 3, "band_gap_eV": 0.0, "magnetic_order": "ferromagnetic"}, "notes_on_the_results": {"notes": ["Both edges belong to the majority spin.", "The remaining notes are on the crystal's structure and ground state.", "The crystal comes out as a metal with its U, which suits insulators: a U favours moments, and an order of charges or orbitals that would open a gap can be missed."]}, "run_times": {"this_property": ["HSE06 single point with band energies, 3 runs (10 atoms, 162 k-points, spin-polarised): from 29 s (bands at 14 k-points) to 60 s (bands at 5 k-points) on 16 vCPUs, summing to 2.5 min.", "PBEsol+U single point, 6 runs (10 atoms, 35 k-points, spin-polarised): 4 to 6 s each on 4 vCPUs (AMD EPYC), summing to 32 s.", "PBEsol+U search for the lowest filling of the orbitals (10 atoms, 35 k-points, spin-polarised, light settings): 7 s on 4 vCPUs (AMD EPYC).", "Together these used 42 vCPU-minutes."]}}